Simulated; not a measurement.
{"formula": "Fr2TaBr6", "space_group": "Fm-3m", "property": "electric field gradients and quadrupole couplings", "method": {"name": "r²SCAN+rVV10", "program": "dft", "known_error": "In our tests on 74 crystals, none a known magnet or with a U, 83 quadrupole couplings lay typically 10% from the measured ones, but small ones can be far off, and in four salts with nearly degenerate d orbitals Fe's Mössbauer splittings were mostly 1.6 to 3 times too large."}, "notes": ["The gradients are for atoms at rest. Vzz is the tensor's principal value of largest size. A coupling is the size of eQVzz/h, for the isotope's tabulated quadrupole moment Q (Stone, IAEA, INDC(NDS)-0833, 2021).", "Spin–orbit coupling is left out, which can move the gradients at and beside Ta. In our tests it moved some heavy elements' by next to nothing, and Bi's in Bi₂Se₃ by over half.", "We haven't compared a gradient at Fr with measurement, so the known error doesn't cover it.", "The gradients are those of the magnetic state, whose order, uneven filling of the orbitals or slight distortion can give a site a gradient or an asymmetry that the structure's symmetry forbids. Where it makes a site's atoms differ, the largest is given. An NQR line leaves out the hyperfine field of that order, which would split it.", "The remaining notes are on the crystal's structure and ground state.", "Nearly all the compounds of Fr from which the hull is built are copies of like elements' compounds, so a missing competing phase is likelier than usual.", "Without a U, the gap in r²SCAN+rVV10 of a compound with moments on an open d shell can be several times too narrow.", "The magnetic orders were compared without spin–orbit coupling, which is strong on Ta, and can change which is lowest.", "r²SCAN+rVV10 can choose the wrong magnetic order, or give one to a crystal that really has none."], "caution": "The crystal's structure or ground state is in some doubt; see the notes after the results.", "structure": {"cell": {"a": 10.806}, "sites": [["Fr", "8c", 0.25, 0.25, 0.25], ["Ta", "4a", 0, 0, 0], ["Br", "24e", 0.2383, 0, 0]], "relaxed_in": "r²SCAN+rVV10", "starting_structure": "a guess, made by putting other elements into another crystal's structure, with its cell estimated from like compounds, by learned potentials and a fit to DFT's volumes"}, "values": {"sites": {"Fr": {"Vzz_1e21_V_per_m2": -2.85, "asymmetry": 0.0}, "Ta": {"Vzz_1e21_V_per_m2": -26.8, "asymmetry": 0.0, "isotope": "181Ta", "quadrupole_coupling_size_MHz": 2055, "highest_NQR_line_MHz": 440}, "Br": {"Vzz_1e21_V_per_m2": 18.1, "asymmetry": 0.31, "Vzz_axis": "along ⟨100⟩ (towards a neighbouring Ta)", "isotope": "79Br", "quadrupole_coupling_size_MHz": 135, "highest_NQR_line_MHz": 68.7}}}, "ground_state": {"method": "r²SCAN+rVV10", "program": "dft", "energy_above_hull_meV_per_atom": 0, "magnetic_order": "ferromagnetic"}, "notes_on_the_results": {"notes": ["By Löwdin's projections, Br's p orbital along the axis of Vzz holds 1.70 electrons, and the two across it 1.88 each on average. These counts move charge from anions to cations, so they compare only between sites with like neighbours, and to about 0.03 electron. In our tests an imbalance of under 0.2 electron followed the gradient poorly.", "The remaining notes are on the crystal's structure and ground state.", "A distortion to a lower symmetry strains the crystal by up to 0.6% and shifts atoms by up to 0.02 Å, which is averaged out in the structure that is given."]}, "run_times": {"this_property": ["r²SCAN+rVV10 single point with electric field gradients (9 atoms, 5×5×5 k-mesh, spin-polarised): 91 s on 4 vCPUs (Intel Xeon).", "r²SCAN+rVV10 single point (9 atoms, 5×5×5 k-mesh, spin-polarised): 1.8 min on 4 vCPUs (Intel Xeon).", "Together these used 13 vCPU-minutes."]}}